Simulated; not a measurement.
{"formula": "C28H28CoN2O6", "space_group": "P-1", "property": "effective masses", "method": {"name": "r²SCAN+rVV10 without spin–orbit coupling or phonons, as the bare bands' conductivity masses, averaged over each edge's carriers at 300 K", "program": "The DFT code and BoltzTraP2 26.3.1"}, "notes": ["A carrier's mass is the harmonic mean over directions.", "The distance to the next band is the least at one k-point, among the states within 0.1 eV of the edge.", "A density-of-states mass is that of one band with both spins which would hold as many carriers.", "The moments are held in their order, which a real crystal may have lost at 300 K. Another order, even of nearly the same energy, can halve or double a heavy mass.", "Values are capped at 50 mₑ. A heavier mass is only rough, and the interpolation's noise can make it far too light.", "Coordinates of k are in the reciprocal axes of the conventional cell.", "The remaining notes are on the crystal's structure and ground state.", "Without a U, the gap in r²SCAN+rVV10 of a compound with moments on an open d shell can be several times too narrow.", "r²SCAN+rVV10 can choose the wrong magnetic order, or give one to a crystal that really has none."], "caution": "Some of these results are doubtful; see the notes after them.", "values": {"electron_mass_mₑ": 5.0, "electron_masses_by_direction_mₑ": {"at 12° from a": 2.6, "at 20° from c": 5.2, "at 5° from the normal to the ac plane": 30}, "electron_density_of_states_mass_mₑ": 4.1, "effective_density_of_conduction_states_at_300_K_per_cm3": 2e+20, "conduction_bottom_at": "Γ", "distance_to_the_next_conduction_band_of_its_spin_eV": 0.01, "distance_to_the_conduction_bottom_of_the_other_spin_eV": 0.02, "hole_mass_mₑ": "over 50", "hole_masses_by_direction_mₑ": {"at 8° from c": "over 50", "at 12° from a": "over 50", "at 10° from the normal to the ac plane": "over 50"}, "hole_density_of_states_mass_mₑ": 14, "effective_density_of_valence_states_at_300_K_per_cm3": 1.3e+21, "valence_top_at": "zone-boundary point k = (0, 0.5, 0)", "distance_to_the_next_valence_band_of_its_spin_eV": 0.37, "distance_to_the_valence_top_of_the_other_spin_eV": 0.35}, "structure": {"cell": {"a": 6.058, "b": 9.358, "c": 10.827, "alpha": 97.94, "beta": 97.16, "gamma": 106.72}, "sites": [["N", "2i", 0.2484, 0.6293, 0.8806], ["H", "2i", 0.0355, 0.4391, 0.7506], ["H", "2i", 0.0919, 0.4068, 0.9072], ["H", "2i", 0.1035, 0.4888, 0.1301], ["H", "2i", 0.0918, 0.3269, 0.2831], ["H", "2i", 0.2997, 0.8078, 0.6705], ["H", "2i", 0.3355, 0.9044, 0.4755], ["H", "2i", 0.3412, 1.0041, 0.3345], ["H", "2i", 0.3811, 0.859, 0.9404], ["H", "2i", 0.3715, 0.6542, 0.3578], ["H", "2i", 0.4455, 0.369, 0.4429], ["H", "2i", 0.3867, 0.7563, 0.1589], ["H", "2i", 0.3981, 0.268, 0.1223], ["H", "2i", 0.4564, 0.5729, 0.754], ["H", "2i", 0.4692, 0.4558, 0.0904], ["Co", "1a", 0, 0, 0], ["C", "2i", 0.027, 0.1137, 0.7181], ["C", "2i", 0.036, 0.1723, 0.6008], ["C", "2i", 0.0563, 0.4883, 0.8507], ["C", "2i", 0.0763, 0.2885, 0.3722], ["C", "2i", 0.1428, 0.7892, 0.6018], ["C", "2i", 0.1622, 0.8455, 0.4909], ["C", "2i", 0.1902, 0.9767, 0.2582], ["C", "2i", 0.2216, 0.7622, 0.9259], ["C", "2i", 0.2397, 0.1392, 0.8051], ["C", "2i", 0.2568, 0.2547, 0.5742], ["C", "2i", 0.2728, 0.31, 0.4602], ["C", "2i", 0.4557, 0.2255, 0.7735], ["C", "2i", 0.463, 0.2804, 0.664], ["C", "2i", 0.4731, 0.6201, 0.8542], ["O", "2i", 0.0327, 0.7766, 0.9501], ["O", "2i", 0.2311, 0.031, 0.1609], ["O", "2i", 0.2523, 0.0882, 0.9085]], "relaxed_in": "r²SCAN+rVV10", "starting_structure": "a measured one from the Crystallography Open Database"}, "ground_state": {"method": "r²SCAN+rVV10", "program": "dft", "energy_above_hull_meV_per_atom": 172, "magnetic_order": "ferromagnetic", "kind_of_order_is_decided_in_this_method": false}, "notes_on_the_results": {"notes": ["The valence band comes within 0.02 eV of its top at Γ too.", "Holes, whose edge lies at the zone-boundary point k = (0, 0.5, 0): 380 mₑ at 8° from c, 730 at 12° from a and 2300 at 10° from the normal to the ac plane, with a harmonic mean of 680. Their band comes within 0.02 eV of that edge at Γ, where the gap counts as direct. Their density-of-states mass, that of one band with both spins which would hold as many carriers as all their valleys do, is 14.1 mₑ. At the edge's own wavevector, the next band of its spin lies 0.38 eV lower. Among the states within 0.1 eV of the edge, that vertical distance falls to about 0.37 eV. The other spin's edge lies about 0.35 eV lower.", "HSE06 puts the valence top at zone-boundary point k = (0, 0.5, −0.5), so the holes' masses may differ from these.", "The gap of these bands, 1.26 eV, is well under HSE06's, 2.87, but HSE06 can overstate the gaps of such compounds, so either may be the nearer.", "The remaining notes are on the crystal's structure and ground state.", "Its volume ends 9% smaller than in the measured structure from which it began. The calculation leaves out thermal and zero-point expansion.", "The magnetic order is undecided, since the lowest states are too close to rank with confidence.", "With one of its ions in another spin state, the crystal lies about as low, and the real one may be in that state."], "on_the_method": {"known_error": "We have no test on magnets or on crystals of molecules or on bands as narrow as its electrons' and holes', whose masses depend strongly on the functional, and whose real carriers often hop as small polarons."}}, "run_times": {"this_property": ["r²SCAN+rVV10 single point with band energies, 5 runs (65 atoms, 72 k-points, spin-polarised): from 88 s (bands at 1 k-point) to 4.5 min (bands at 320 k-points) on 16 vCPUs, summing to 14 min.", "BoltzTraP2, band interpolation and Boltzmann transport (65 atoms, 8 bands, 245 irreducible k-points): 4 s on 4 vCPUs (AMD EPYC).", "Together these used 3.7 vCPU-hours."]}}